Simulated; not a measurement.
{"step": "ScCp2Cl* + Si* → ScCp2* + SiCl*", "abbreviations": {"Cp": "cyclopentadienyl, C5H5"}, "face": "ScSi(010)", "about": "Part of a network of reactions for the thermal atomic layer deposition of ScSi on itself. The slab was cut from the crystal at rev-vdW-DF2's lattice (a = 3.975, b = 9.870, c = 3.658 Å), and is 7.6 Å thick, with its lowest 50% of atoms held and Sc and Si outermost. In rev-vdW-DF2 it had the lowest surface energy of 26 endings of 9 low-index faces that aren't polar, each in its smallest cell, at chemical potentials midway between those of the film's equilibria with its two neighbouring solids. In rev-vdW-DF2's tests of this slab with Cl, CO and an adatom, a finer k-mesh than the energies' moved an energy of adsorption by up to 0.01 eV (0.6%), a wider cell (where the site was the same) by 0.007 eV (0.3%), and more held layers by 0.02 eV (1.1%), where the percentages are of those energies' mean size. Its low work function can bring the program's warning of density in the vacuum, but 7.5 Å more vacuum moved the energies of HN(CH₃)₂, CH₃ and Br by at most 0.001 eV (0.1% of their binding).", "method": "Plane-wave PAW DFT in our DFT code. rev-vdW-DF2 made the structures and vibrations, from starts that learned potentials proposed, and r²SCAN+rVV10, optB88-vdW and RPBE are single points on those structures. optB88-vdW is close kin to rev-vdW-DF2, so their agreement shows little, and RPBE has no dispersion, so it binds large fragments too weakly. A star marks what is adsorbed. Each fragment is alone in its cell on a clean face, where a film that grows is crowded and rough. Energies are electronic, with no zero-point energy unless they say so. The slab is Sc44Si44, with its lowest 44 atoms held, in a cell of 1.60 nm² by 27.5 Å, with a dipole correction. Its k-mesh is 2×2 shifted for structures and 2×2 shifted for energies, which are extrapolated from a Gaussian smearing of 0.2 eV. Each energy had a search for lower electronic states. rev-vdW-DF2's also tested for a magnet, and the other methods have spin only where it found one. Wavenumbers are with the slab held still, so by the reduced mass the stretch of a bond to one of its atoms is too low, by up to about half where that atom is much the lighter. Reactants and products are each at their lowest found, and apart, from runs that aren't among those timed here. For a metal complex that any cycle doses, a whole silane, H2, O2, O3 and N2O, that is only among the forms in which it lands from the gas. Atoms count as bonded within 1.22 times the sum of their covalent radii plus 0.1 Å, and hollows of different stacking aren't told apart.", "search": "The learned potential PET-MAD began 36 scans and 80 guesses with the bonds half made, and refined the lowest. DFT tried 1 of the lowest paths, and a lower one may exist. Moves between sites and conformers are taken to be faster than the step. One calculator jumped between all these structures, which is the likely cause of any warning on its trajectory's energy.", "known_errors": ["Against 15 barriers of small molecules on Ru, Rh, Ir and NiAl, derived from measurements (three are those of functionals that match molecular beams, one of them RPBE), the mean absolute error was 0.41 eV (46% of the mean size) in rev-vdW-DF2, 0.50 (55%) in r²SCAN+rVV10, 0.35 (39%) in optB88-vdW and 0.16 (18%) in RPBE. On average rev-vdW-DF2 put the 7 from the gas 0.56 eV (77%) too low, the 5 splittings on the surface 0.29 eV (31%) too low and the 3 recombinations 0.28 eV (22%) too high. In rev-vdW-DF2, 29 differences between them of over 0.2 eV (0.87 on average) were 58% off, and 86% had the right sign. So rev-vdW-DF2 missed our pass mark (0.2 eV and 25%, with differences under 50% off and 85% right in sign). RPBE met it. Trends between faces are barely tested. No measured case had a halogen, a precursor or a large ligand, or was on Mo or a silicide.", "In all 26 whole reactions that were checked against tabulated enthalpies (of metal halides, carbonyls and RuO₄), all four methods put the way from the gaseous precursor to the film too far uphill, by a mean 1.6 to 1.9 eV a molecule (47% to 57% of the mean size). Their spread doesn't show this error, and how it's shared among the steps is unknown.", "A random 162 steps were searched again on PET-MAD alone, about three times as hard and from another seed. In rev-vdW-DF2 its top was over 0.1 eV lower (about 14% of a typical barrier) in 24, and that much higher in 11. Only 10 of the lower ones were converged saddles that lead to the products, and those were at most 0.5 eV lower.", "As a test of the program alone, VASP made r²SCAN+rVV10 single points on the same structures for 1099 steps of smaller fragments without spin. Its barriers differed from our DFT code's by a mean 0.004 eV (0.6% of their mean size), and by at most 0.03."], "outcome": "On the lowest proposed path DFT found no saddle, and its products relaxed straight back to the reactants. The path may rise further, so the barrier is a lower bound for it. The top is no stationary point: DFT relaxed it with its reacting coordinates held where PET-MAD's path was highest, and with springs on any other bond within the adsorbate that was about to part.", "top_above_the_reactants_eV": {"r²SCAN+rVV10": 2.76, "optB88-vdW": 2.55}, "reaction_energy_eV": {"rev-vdW-DF2": 1.07, "r²SCAN+rVV10": 1.32, "optB88-vdW": 1.12, "RPBE": 1.14, "range": "0.25 eV, 22% of their mean size (0.25 eV without RPBE)", "signs": "agree"}, "rates": {"about": "By transition-state theory, at kT/h over the highest in free energy of the top and the two sides, with no tunnelling, diffusion or count of equivalent paths. Where two fragments meet, a constant is per site, and is to be multiplied by both coverages. The adsorbate's atoms vibrate harmonically on a rigid slab, with imaginary modes and those under 50 cm⁻¹ raised to that, which understates the entropy of what is loosely bound.", "°C": [200, 300, 400], "forward": {"rev-vdW-DF2_zero_point_change_to_the_top_eV": -0.02, "rev-vdW-DF2_prefactor_over_the_top_at_300_°C_per_s": "5.7e+12", "log10_rate_constant_per_s": {"rev-vdW-DF2": [-13.5, -8.9, -5.7], "r²SCAN+rVV10": [-16.4, -11.3, -7.7], "optB88-vdW": [-14.2, -9.5, -6.1], "RPBE": [-13.5, -8.9, -5.7], "range": [2.9, 2.4, 2.0], "range_without_RPBE": [2.9, 2.4, 2.0]}}, "backward": {"rev-vdW-DF2_zero_point_change_to_the_top_eV": 0.04, "rev-vdW-DF2_prefactor_over_the_top_at_300_°C_per_s": "4.5e+12", "log10_rate_constant_per_s": {"rev-vdW-DF2": [-2.9, -0.2, 1.7], "r²SCAN+rVV10": [-3.1, -0.3, 1.6], "optB88-vdW": [-3.0, -0.3, 1.6], "RPBE": [-2.1, 0.4, 2.3], "range": [1.0, 0.7, 0.7], "range_without_RPBE": [0.2, 0.1, 0.1]}}}, "in_rev-vdW-DF2": {"apart": {"ScCp2Cl*": "Sc to 3 Sc and 1 Si; C to 1 Sc (×3); H to 1 Sc (×2); Cl to 1 Sc", "Si*": "Si to 4 Sc and 1 Si", "ScCp2*": "Sc to 4 Sc and 1 Si; C to 1 Sc (×4); H to 1 Sc (×4)", "SiCl*": "Si to 2 Sc and 1 Si; Cl to 2 Sc"}, "along_the_path": {"before": {"eV_against_the_top_on_the_structures_mesh": -1.62, "parting_Sc1–Cl22_Å": 2.61, "forming_Cl22–Si23_Å": 3.76, "bonded": "Sc to 2 Sc and 1 Si; C to 1 Sc (×3); H to 1 Sc (×3); Cl to 1 Sc; Si to 4 Sc and 1 Si"}, "top": {"eV_against_the_top_on_the_structures_mesh": 0.0, "parting_Sc1–Cl22_Å": 4.45, "forming_Cl22–Si23_Å": 2.16, "bonded": "Sc to 2 Sc and 1 Si; C to 1 Sc (×3); H to 1 Sc (×3); Cl to 1 Sc; Si to 4 Sc and 1 Si"}}, "at_the_top": {"bonds_to_the_slab_Å": {"Sc1–Si(s)": [3.08], "Sc1–Sc(s)": [3.24, 3.56], "C8–Sc(s)": [2.72], "H9–Sc(s)": [2.22], "C18–Sc(s)": [2.65], "H19–Sc(s)": [2.3], "C20–Sc(s)": [2.62], "H21–Sc(s)": [2.1], "Cl22–Sc(s)": [2.69], "Si23–Si(s)": [2.3], "Si23–Sc(s)": [2.81, 2.93, 3.05, 3.12]}, "own_bonds_Å": {"Sc1–C2": 2.52, "Sc1–C4": 2.52, "C2–C4": 1.43, "Sc1–C6": 2.53, "C4–C6": 1.41, "Sc1–C8": 2.53, "C6–C8": 1.43, "Sc1–C10": 2.55, "C2–C10": 1.4, "C8–C10": 1.43, "Sc1–C12": 2.54, "Sc1–C14": 2.54, "C12–C14": 1.41, "Sc1–C16": 2.46, "C14–C16": 1.41, "Sc1–C18": 2.39, "C16–C18": 1.43, "Sc1–C20": 2.5, "C12–C20": 1.44, "C18–C20": 1.46, "Cl22–Si23": 2.16}, "bader_charge_e": -1.22, "bader_charges_e": {"Sc1": 1.45, "C2": -0.15, "C4": -0.13, "C6": -0.16, "C8": -0.27, "C10": -0.14, "C12": -0.16, "C14": -0.11, "C16": -0.13, "C18": -0.34, "C20": -0.31, "Cl22": -0.83, "Si23": -0.15}, "work_function_eV": {"clean": 2.94, "with_it": 3.11}, "d_band_centre_of_the_bonded_atoms_when_clean_eV": 1.38, "largest_move_of_a_slab_atom_Å": 0.34, "wavenumbers_cm-1": "88i 45 52 65 88 95 100 106 115 132 144 149 190 212 233 246 286 288 298 322 429 572 587 589 599 741 747 759 768 793 812 817 820 834 853 873 881 896 912 940 950 1008 1026 1038 1048 1048 1056 1103 1122 1183 1218 1269 1338 1355 1368 1392 1403 1410 1430 2735 2810 2922 3111 3114 3129 3135 3148 3154 3161"}}, "notes": ["Whatever has over nine atoms other than H is in a wider cell than the rest. Each energy is taken against its own cell's clean slab."], "run_times": ["a search for a fragment's poses with the learned potential PET-MAD (110 atoms): 1,942 s on 16 vCPUs (Intel Xeon).", "a search for a step's saddles with the learned potential PET-MAD (111 atoms): 1,697 s on 16 vCPUs (AMD EPYC).", "rev-vdW-DF2 search for a saddle and its ends in our DFT code, with the learned potential PET-MAD choosing the steps (111 atoms): 721 s on 16 vCPUs (AMD EPYC).", "rev-vdW-DF2 relaxation of a slab in our DFT code (88 atoms): 95 s on 16 vCPUs (Intel Xeon).", "rev-vdW-DF2 single point on a slab in our DFT code, with a search for lower electronic states, 3 runs (88 to 111 atoms): 34 to 882 s each on 16 vCPUs (AMD EPYC, Intel Xeon).", "r²SCAN+rVV10 single point on a slab in our DFT code, with a search for lower electronic states, 2 runs (88 to 111 atoms): 173 to 311 s each on 16 vCPUs (Intel Xeon).", "optB88-vdW single point on a slab in our DFT code, with a search for lower electronic states, 2 runs (88 to 111 atoms): 49 to 110 s each on 16 vCPUs (AMD EPYC, Intel Xeon).", "RPBE single point on a slab in our DFT code, with a search for lower electronic states, 2 runs (88 to 111 atoms): 48 to 51 s each on 16 vCPUs (Intel Xeon).", "rev-vdW-DF2 force constants of an adsorbate by finite differences in our DFT code, 4 runs (111 atoms): 921 to 1,489 s each on 16 vCPUs (AMD EPYC, Intel Xeon)."]}